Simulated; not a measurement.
{"formula": "C26H38N4NiO4", "space_group": "P-1", "property": "orbital make-up of the electronic states", "method": {"name": "r²SCAN+rVV10, with Löwdin's projections of the states", "program": "our DFT code", "known_error": "In our tests on 61 crystals, our DFT code and VASP agreed within 0.05 eV on a centre and 1 point on a share nine times in ten, but another choice of orbitals often changes a share by 10 to 60% of itself, and typically moves a centre by 0.1 eV, or by 0.3 for an early metal's d and 0.7 for a metal's p."}, "notes": ["Our DFT code projects the states on free atoms' orbitals, made orthogonal by Löwdin's method, and our own script averages over energy, so counts and shares are approximate.", "A shell's centre is the mean energy of the middle 80% of its filled states, over all its element's atoms, and its marks are the means around their 10% and 90% points. Its count includes its share of the bonds, so a formally empty shell has one too.", "Energies are from the valence-band top, and states are counted down to −12 eV. A shell may have gaps between its marks, so its centre is a mean and needn't be a level. Weight in a distant band can pull a mark far out, and the centre too.", "The shares of the highest filled and the lowest empty state are means over any states that are degenerate with them. Those within 0.3 eV can differ, since a flatter band nearby can outweigh that state.", "The rest of the states lies in shells that aren't named, such as most elements' outer s, or in no orbital, as between the atoms. Most metals' empty p shells aren't projected on, so their neighbours' counts and shares take in part of that weight.", "The remaining notes are on the crystal's structure and ground state.", "Without a U, the gap in r²SCAN+rVV10 of a compound with moments on an open d shell can be several times too narrow.", "r²SCAN+rVV10 can choose the wrong magnetic order, or give one to a crystal that really has none."], "caution": "Some of these results are doubtful; see the notes after them.", "structure": {"cell": {"a": 7.323, "b": 8.531, "c": 10.809, "alpha": 75.5, "beta": 72.03, "gamma": 70.97}, "sites": [["N", "2i", 0.0079, 0.2383, 0.8446], ["N", "2i", 0.286, 0.8618, 0.9369], ["H", "2i", 0.0115, 0.2612, 0.5008], ["H", "2i", 0.0052, 0.4921, 0.83], ["H", "2i", 0.1343, 0.5963, 0.0167], ["H", "2i", 0.1397, 0.6036, 0.2988], ["H", "2i", 0.1335, 0.8192, 0.2717], ["H", "2i", 0.1278, 0.3415, 0.9469], ["H", "2i", 0.2042, 0.1005, 0.6985], ["H", "2i", 0.2109, 0.3147, 0.6686], ["H", "2i", 0.2418, 0.001, 0.507], ["H", "2i", 0.3353, 0.1808, 0.4318], ["H", "2i", 0.3208, 0.1647, 0.7912], ["H", "2i", 0.3463, 0.5945, 0.4791], ["H", "2i", 0.3984, 0.567, 0.0893], ["H", "2i", 0.3854, 0.9326, 0.0705], ["H", "2i", 0.4684, 0.6437, 0.1989], ["H", "2i", 0.479, -0.0204, 0.3917], ["H", "2i", 0.5106, 0.7022, 0.8236], ["H", "2i", 0.5119, 0.616, 0.6404], ["H", "2i", 0.4277, 0.2126, 0.0277], ["Ni", "1a", 0, 0, 0], ["C", "2i", 0.0003, 0.3777, 0.9042], ["C", "2i", 0.0366, 0.84, 0.7744], ["C", "2i", 0.051, 0.1684, 0.3252], ["C", "2i", 0.0585, 0.7441, 0.5722], ["C", "2i", 0.1556, 0.7151, 0.2223], ["C", "2i", 0.197, 0.203, 0.7446], ["C", "2i", 0.2466, 0.7658, 0.7545], ["C", "2i", 0.2624, 0.6622, 0.5604], ["C", "2i", 0.3286, 0.0608, 0.4167], ["C", "2i", 0.3667, 0.6775, 0.1346], ["C", "2i", 0.3541, 0.7768, 0.8412], ["C", "2i", 0.3537, 0.6748, 0.6497], ["C", "2i", 0.4148, 0.8227, 0.0263], ["O", "2i", 0.0755, 0.0868, 0.1278], ["O", "2i", 0.2468, 0.0821, 0.3087]], "relaxed_in": "r²SCAN+rVV10", "starting_structure": "a measured one from the Crystallography Open Database"}, "values": {"filled_shells": {"N 2p": {"electrons_per_atom": 3.3, "centre_eV": -5.21, "lower_mark_eV": -8.9, "upper_mark_eV": -1.6}, "H 1s": {"electrons_per_atom": 0.7, "centre_eV": -6.3, "lower_mark_eV": -10.1, "upper_mark_eV": -3.6}, "Ni 3d": {"electrons_per_atom": 8.3, "centre_eV": -1.91, "lower_mark_eV": -4.5, "upper_mark_eV": -0.5}, "C 2p": {"electrons_per_atom": 2.8, "centre_eV": -6.16, "lower_mark_eV": -9.7, "upper_mark_eV": -2.8}, "O 2p": {"electrons_per_atom": 4.5, "centre_eV": -4.89, "lower_mark_eV": -8.7, "upper_mark_eV": -1.2}}, "shares_within_0.3_eV_of_the_valence_band_top_percent": {"Ni 3d": 31, "O 2p": 25, "C 2p": 24, "N 2p": 12, "H 1s": 3, "the rest": 5}, "shares_within_0.3_eV_of_the_conduction_band_bottom_percent": {"C 2p": 62, "N 2p": 22, "O 2p": 7, "Ni 3d": 3, "H 1s": 2, "the rest": 5}, "shares_of_the_highest_filled_state_percent": {"Ni 3d": 33, "O 2p": 23, "N 2p": 20, "C 2p": 12, "H 1s": 6, "the rest": 7}, "shares_of_the_lowest_empty_state_percent": {"C 2p": 65, "N 2p": 21, "O 2p": 6, "H 1s": 3, "the rest": 5}, "other_spins_edge_below_the_valence_band_top_eV": 0.17, "other_spins_edge_above_the_conduction_band_bottom_eV": 0.02, "top_and_bottom_have_opposite_spins": false}, "ground_state": {"method": "r²SCAN+rVV10", "program": "our DFT code", "energy_above_hull_meV_per_atom": 167, "magnetic_order": "ferromagnetic", "kind_of_order_is_decided_in_this_method": false}, "notes_on_the_results": {"notes": ["What a shell has below the lowest energy that is counted, as in the 2s bands of N, O and F, is left out, so its count can be short. That limit may run through a band here, so the marks and centres of H 1s may depend on it.", "The remaining notes are on the crystal's structure and ground state.", "Its volume ends 7% smaller than in the measured structure from which it began. The calculation leaves out thermal and zero-point expansion.", "The magnetic order is undecided, since the lowest states are too close to rank with confidence. The spins lie 7.3 Å or more apart and hardly couple, so they would be paramagnetic at all but the lowest temperatures.", "The gap depends on the order: in r²SCAN+rVV10 and on the same k-points, another state, with opposed spins and no net moment, has a gap that is 0.06 eV wider."]}, "run_times": {"this_property": ["Our DFT code, r²SCAN+rVV10 single point with density of states (73 atoms, 48 k-points, 378-point k-mesh for the density of states, spin-polarised): 3.6 min on 16 vCPUs (AMD EPYC)."]}}